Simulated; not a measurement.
{"formula": "ZrNiPdAl5", "space_group": "I4mm", "property": "Bader charges", "method": {"name": "r²SCAN, with Bader's analysis of the density", "program": "our DFT code", "known_error": "In our tests on over 100 crystals, our DFT code's and VASP's mean charges of an element differed by 0.01 e in the median, and by about 0.3 e at most, in perchlorates, where our DFT code's match a calculation with all the electrons."}, "notes": ["Sites are numbered by element in the order of the structure's list, and are given only where an element's atoms differ by 0.05 e or more.", "A Bader charge is not an oxidation state: in a salt it's usually smaller, and in an alloy it also counts how the atoms share the space.", "Our own script averages the atoms' charges, and gives any maximum of the density on a bond between two like atoms of a non-metal or metalloid to those atoms.", "Electrons between the atoms, as in an electride, count as an atom's unless the density has a maximum there."], "values": {"mean_charges_e": {"Zr": 0.85, "Ni": -1.73, "Pd": -2.62, "Al": 0.7}, "charges_of_unlike_sites_e": {"Al1": -0.3, "Al2": 0.96, "Al3": 0.94}, "mean_basin_volumes_Å3": {"Zr": 16.5, "Ni": 18.6, "Pd": 24.6, "Al": 12.3}}, "structure": {"cell": {"a": 4.051, "c": 14.771}, "sites": [["Zr", "2a", 0, 0, 0], ["Ni", "2a", 0, 0, 0.2347], ["Pd", "2a", 0, 0, 0.7585], ["Al", "2a", 0, 0, 0.4973], ["Al", "4b", 0, 0.5, 0.1424], ["Al", "4b", 0, 0.5, 0.3561]], "relaxed_in": "r²SCAN", "starting_structure": "a calculated one from the Open Quantum Materials Database"}, "ground_state": {"method": "r²SCAN", "program": "our DFT code", "energy_above_hull_meV_per_atom": 16, "magnetic_order": "none"}, "run_times": {"this_property": ["Our DFT code, r²SCAN single point with Bader charges (8 atoms, 800 k-points): 25 s on 4 vCPUs (AMD EPYC)."]}}